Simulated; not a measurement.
{"formula": "Y3Ni4Ga4", "space_group": "Immm", "property": "plasma frequency and Fermi velocity", "method": {"name": "r²SCAN", "program": "The DFT code and BoltzTraP2 26.3.1", "known_error": "In our tests on 28 metals, its plasma frequencies missed the measured ones by 13% in the median and were mostly too high, most of all in the magnets Fe and FeSn, at 1.7 and 2.6 times the measured."}, "notes": ["BoltzTraP2 interpolated the bands from 1296 irreducible k-points. The sums over the Fermi surface are at 300 K, without spin–orbit coupling. The plasma frequency is Drude's, unscreened. All electrons are taken to have one mean free path λ, which isn't calculated. Correlations that make electrons heavier are left out.", "These are the figures of the magnetic order that is given, and can change much with that order."], "caution": "The crystal's structure or ground state is in some doubt; see the notes after the results.", "structure": {"cell": {"a": 3.793, "b": 4.139, "c": 24.543}, "sites": [["Y", "2a", 0, 0, 0], ["Y", "4j", 0.5, 0, 0.3518], ["Ni", "4i", 0, 0, 0.2526], ["Ni", "4j", 0.5, 0, 0.0986], ["Ga", "4i", 0, 0, 0.4481], ["Ga", "4j", 0.5, 0, 0.1962]], "relaxed_in": "r²SCAN", "starting_structure": "a calculated one from the Alexandria database"}, "values": {"plasma_frequency_eV": 3.95, "rms_fermi_velocity_1e5_m_per_s": 4.27, "resistivity_times_mean_free_path_1e-16_ohm_m2": 14.0, "lowest_plasma_frequency_eV": 2.74, "highest_plasma_frequency_eV": 4.93, "resistivity_times_mean_free_path_along_best_axis_1e-16_ohm_m2": 9.24, "resistivity_times_mean_free_path_along_worst_axis_1e-16_ohm_m2": 30.1, "spin_polarisation_of_current_percent": 14}, "ground_state": {"method": "r²SCAN", "program": "dft", "energy_above_hull_meV_per_atom": 44, "magnetic_order": "ferromagnetic", "kind_of_order_is_decided_in_this_method": false}, "notes_on_the_results": {"notes": ["The plasma frequency is 4.93 eV along a, 3.89 along b and 2.74 along c, with a root mean square of 3.95.", "The resistivity times λ is 9.24 × 10⁻¹⁶ Ω m² along a, 13.7 along b and 30.1 along c, with a harmonic mean of 14.0.", "The mean plasma frequency is 2.98 eV for the majority spin and 2.60 eV for the minority spin, which add in squares. In these sums the two spins have 0.30 and 0.27 states per eV and atom, with root-mean-square velocities of 4.42 and 4.09 × 10⁵ m/s. With one relaxation time, the current's spin polarisation is 14%, in favour of the majority spin.", "The remaining notes are on the crystal's structure and ground state.", "The magnetic order is undecided, since the lowest states are too close to rank with confidence. DFT often gives a metal weak moments that the real one lacks, so this one's may not be real."]}, "run_times": {"this_property": ["r²SCAN single point with band energies, 9 runs (11 atoms, 484 k-points, spin-polarised): from 27 s (bands at 86 k-points) to 84 s (bands at 320 k-points) on 16 vCPUs (AMD EPYC), summing to 8.2 min.", "BoltzTraP2, band interpolation and Boltzmann transport, 4 runs (11 atoms, 24 bands): from 8 s (86 irreducible k-points) to 27 s (1,296 irreducible k-points) on 4 vCPUs (AMD EPYC), summing to 59 s.", "Together these used 2.2 vCPU-hours."]}}